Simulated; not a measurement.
{"formula": "LuNiSi3", "space_group": "Cmmm", "property": "sound speeds, the Debye temperature, and rough estimates of the thermal conductivity", "method": {"name": "Christoffel's equation for sound, starting from the crystal as relaxed in r²SCAN+D4", "program": "dft", "run_in": "r²SCAN+D4", "by_quantity": ["Debye temperature, longitudinal speed of sound, transverse speed of sound: r²SCAN+D4, from the elastic constants"], "in_general": "The elastic constants, from strained cells in the ground state's own method, give the speeds and the Debye temperature. Cahill's model gives the conductivity of a glass, and Slack's formula a rough one for the crystal, with no scattering calculated and the anharmonicity guessed from Poisson's ratio. In our test on 51 measured crystals, with r²SCAN's elastic constants, Slack's was typically off by a factor of 2.6, either way. The ground state's own program gives the stresses. Our own scripts fit the elastic constants to them, and apply the published formulas."}, "values": {"longitudinal_sound_speed_of_a_polycrystal_in_km/s": 6.22, "shear_sound_speed_of_a_polycrystal_in_km/s": 3.74, "Debye_mean_of_the_sound_speeds_in_km/s": 4.12, "highest_sound_speed_in_any_direction_in_km/s": 7.0, "lowest_sound_speed_in_any_direction_in_km/s": 3.46, "acoustic_impedance_of_a_polycrystal_in_MRayl": 42.4, "Debye_temperature_from_the_elastic_constants_in_K": 492, "least_lattice_thermal_conductivity_at_300_K_by_Cahill's_model_in_W/(m_K)": 1.05, "lattice_thermal_conductivity_at_300_K_by_Slack's_formula_in_W/(m_K)": null}, "structure": {"cell": {"a": 3.865, "b": 20.701, "c": 3.867}, "sites": [["Lu", "4i", 0, 0.1692, 0], ["Ni", "4j", 0, 0.3887, 0.5], ["Si", "4i", 0, 0.4434, 0], ["Si", "4j", 0, 0.0567, 0.5], ["Si", "4j", 0, 0.282, 0.5]], "relaxed_in": "r²SCAN+D4", "starting_structure": "a calculated one, made by putting other elements into a structure from the Materials Project or the Crystallography Open Database and relaxing it with the learned potential PET-OMat"}, "notes_on_the_results": {"notes": ["Sound, from the elastic constants by the DFT code's r²SCAN+D4: in a polycrystal 6.22 km/s lengthwise and 3.74 in shear, from a bulk modulus of 137 GPa, a shear modulus of 95.3 GPa and a density of 6.82 g/cm³. Its acoustic impedance is 42.4 MRayl.", "The three waves' speeds in km/s are 6.20, 3.91 and 3.46 along a; 7.00, 3.91 and 3.59 along b; 5.85, 3.59 and 3.46 along c. Over all directions they range from 3.46 to 7.00.", "Debye temperature: 492 K, from a mean speed of 4.12 km/s, which is over the single crystal's directions and weights the slowest waves most.", "Cahill's model gives 1.05 W/(m K) at 300 K for the conductivity that its lattice would have as a glass, which is roughly the least that it could have.", "In r²SCAN+D4 it is a metal, whose electrons carry and scatter heat, so Slack's estimate is left out.", "A scan of these strained cells with the program dftd4 found no sharp step in D4."]}, "run_times": {"this_calculation": ["r²SCAN+D4 relaxation in a fixed cell for the elastic constants, 7 runs (10 atoms, 18×18×18 k-mesh): from 4.1 min (3 steps) to 18 min (7 steps) on 16 vCPUs, summing to 70 min.", "dftd4, D4 dispersion coefficients under strain (10 atoms): 1 s on 4 vCPUs (Intel Xeon).", "Together these used 19 vCPU-hours."]}}